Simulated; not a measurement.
{"formula": "InGaP2", "space_group": "P-4m2", "property": "point defect", "of": {"defect": "P vacancy"}, "method": {"name": "DD-RSH-CAM supercell at one k-point, with the atoms relaxed from where r²SCAN left them after a search in PBEsol, and corrected for its size, with r²SCAN's changes of energy in a larger supercell of 96 atoms", "program": "VASP 6.6.1, with our DFT code for the band gap and the permittivities, and pydefect 0.10.1 for the correction", "known_error": "Seven anion vacancies' levels were 0.2 eV from measured ones on average; those tests had no larger supercell and no relaxation in the hybrid."}, "notes": ["Charges from +3 to −3 were calculated, in a supercell of 48 atoms whose images lie 10.6 Å apart. There, at one mean-value k-point, away from Γ, VASP relaxed 20 defect structures with PBEsol, and then, with r²SCAN, the best at each charge that the defect held. A relaxation stops, often at its first step in the second functional, once it is predicted to gain under 4 meV more in the first or 8 meV in the second, and that gain is counted. One that runs out of steps may have up to 50 meV left. The size correction (after Kumagai and Oba) uses a static permittivity of 12.2 to 12.3 by axis.", "Only the nearest neighbours are listed, so longer bonds may be left out.", "The remaining notes are on the crystal's structure and ground state.", "The gap in r²SCAN is typically 20 to 30% too narrow, by our tests."], "caution": "Some of these results are doubtful; see the notes after them.", "structure": {"cell": {"a": 4.002, "c": 5.718}, "sites": [["In", "1a", 0, 0, 0], ["Ga", "1c", 0.5, 0.5, 0.5], ["P", "2g", 0, 0.5, 0.2714]], "relaxed_in": "r²SCAN", "starting_structure": "an ordered model of a disordered alloy, made by putting other elements into a structure from the Materials Project or the Crystallography Open Database and relaxing it with the learned potential PET-OMat"}, "values": {"host_band_gap_eV": 1.82, "stable_charges": null, "transition_levels": [{"charges": "+1/0", "above_valence_band_eV": 1.26, "below_conduction_band_eV": 0.57}, {"charges": "0/-2", "above_valence_band_eV": null, "below_conduction_band_eV": null}], "capture_of_a_carrier": {"charge_before": 0, "captures": "hole", "zero_phonon_line_eV": 1.26, "relaxation_energy_eV": 0.37, "mean_phonon_energy_meV": 20, "huang_rhys_factor": 18.4, "classical_barrier_to_nonradiative_capture_eV": 0.52, "emission_peak_if_radiative_eV": 0.88, "emission_width_at_300_K_eV": 0.34}}, "ground_state": {"method": "r²SCAN", "program": "our DFT code", "energy_above_hull_meV_per_atom": 29, "magnetic_order": "none"}, "notes_on_the_results": {"notes": ["VASP then relaxed the perfect cell and seven of the defect's structures in DD-RSH-CAM, on the same lattice. The perfect cell's atoms moved by up to 0.02 Å, which gained 0.01 eV, and the defect's structures were given the same moves beforehand. The valence-band top is the perfect cell's highest level, moved by r²SCAN's step from its k-point to the true top. The gap of 1.82 eV is DD-RSH-CAM's by our DFT code on r²SCAN's structure, plus the 0.01 eV by which relaxing widened it at the cell's k-point. DD-RSH-CAM's share of exact exchange falls from 100% at short range to 10% at long range, which is the inverse of the crystal's electronic permittivity, and is half way between at 0.4 Å.", "The study in r²SCAN has these doubts. The closed shell at a charge of −1 came out unstable beside a stable open one, from whose structure it wasn't started. So a lower form or spin of it may have been missed, and its energy and levels aren't settled. That charge may be the lowest in mid-gap, so the energy there isn't settled. The hybrid started only from its structures, so a level beside a charge of −1 isn't settled here either.", "With r²SCAN, VASP also relaxed the states that are stable or nearly so in a larger supercell, of 96 atoms whose images lie 14.0 Å apart, and corrected them likewise. That changed their energies by +0.06 eV at +3, +0.09 eV at +2, +0.10 eV at +1, +0.06 eV at 0, +0.31 eV at −1, −0.13 eV at −2 and +0.01 eV at −3. DD-RSH-CAM wasn't run in that cell, and its energies at those charges are given the same changes.", "As the Fermi level rises through the gap, the defect's charge seems to go from +1 to 0, then −2. (+1/0) lies 1.26 eV above the valence-band top and 0.57 eV below the conduction-band bottom. (0/−2) isn't settled, and came out 1.46 eV above the valence-band top and 0.36 eV below the conduction-band bottom. It takes more than one electron at once (negative U), and there the charge −1 lies 0.13 eV higher.", "Counting from the valence-band top, the study from r²SCAN's energies, in HSE06's gap of 1.8 eV, has (+1/0) at 1.13 eV; (0/−2) at 1.35 eV. That puts (+1/0) 0.63 eV and (0/−2) 0.41 eV below HSE06's conduction-band bottom. Not all of that study's levels are settled.", "At a charge of +1, its 2 nearest Ga (at first 2.39 Å away) move about 0.5 Å outwards, and its 2 nearest In (at first 2.53 Å away) move about 0.4 Å inwards. At a charge of 0, with one unpaired electron and 41% of the atoms' spin on one Ga, its 2 nearest Ga (at first 2.39 Å away) move by up to 0.5 Å outwards and 0.1 Å inwards, and its 2 nearest In (at first 2.53 Å away) move about 0.4 Å inwards. At a charge of −2, with one unpaired electron and 37% of the atoms' spin on one In and one Ga, one In atom nearby moves 1.2 Å towards the site, and then has 3 P at 2.71 to 2.99 Å, 2 Ga at 2.86 Å and 1 In at 3.01 Å.", "At a charge of −1 it can rearrange, but the best such structure that was found misses being stable by 0.13 eV where it comes nearest: its 2 nearest Ga (at first 2.39 Å away) move about 0.35 Å inwards, and its 2 nearest In (at first 2.53 Å away) move about 0.3 Å inwards.", "The defect's own relaxation in DD-RSH-CAM gained 0.01 eV at +3, 0.01 eV at +2, 0.02 eV at +1, 0.02 eV at 0, 0.03 eV at −1, 0.02 eV at −2 and 0.01 eV at −3.", "At a charge of 0 the defect can capture a hole from the valence-band top, which frees 1.26 eV. The atoms then move, by 4.6 amu^½ Å in mass-weighted distance, and give 0.37 eV to phonons, so the emission peaks at 0.88 eV. Of that relaxation, 0.05 eV is the correction for the cell's size, mostly for the ions' polarisation beyond it. The motion and its forces are only those within the cell. By the forces that set off that motion, the phonons' mean energy is 20 meV, and so the Huang–Rhys factor is 18. That makes the band 0.21 eV wide at half its height in the cold, and 0.34 eV at 300 K. The two states' parabolas cross 0.52 eV up, which is the classical barrier to capture without light. Any error in DD-RSH-CAM's gap passes into these energies. Stiff modes rule the phonons' mean energy, so the Huang–Rhys factor is a lower bound. This hybrid's light wasn't checked against measurement.", "The remaining notes are on the crystal's structure and ground state.", "Another structure of this formula, one from Alexandria in space group I-42d, lies 17 meV per atom below the crystal."]}, "run_times": {"this_property": ["Our DFT code, r²SCAN DFPT permittivity and Born charges with their ground state (4 atoms, 256 k-points, 864-point k-mesh for the density and further k-points of its own for the field's response): 60 s on 4 vCPUs (AMD EPYC).", "Our DFT code, RPA@r²SCAN dielectric matrix at one q-point with its ground state (4 atoms, 4 k-points, 822 empty bands, 150 eV screening cutoff): 6 s on 4 vCPUs (AMD EPYC).", "Our DFT code, DD-RSH-CAM single point (4 atoms, 245 k-points): 14 s on 16 vCPUs (AMD EPYC).", "Our DFT code, DD-RSH-CAM's screened stand-in single point with band energies (4 atoms, 245 k-points, bands at 1 k-point): 24 s on 16 vCPUs (AMD EPYC).", "Our DFT code, r²SCAN single point (4 atoms, 96 k-points): 8 s on 4 vCPUs (Intel Xeon Platinum 8488C).", "Our DFT code, HSE06 single point with band energies (4 atoms, 245 k-points, bands at 1 k-point): 27 s on 16 vCPUs (AMD EPYC).", "Our DFT code, r²SCAN single point with band energies (4 atoms, 245 k-points, bands at 4 k-points): 6 s on 4 vCPUs (AMD EPYC).", "Our DFT code, r²SCAN DFPT Γ-point phonons, permittivity and Born charges with their ground state (4 atoms, 256 k-points, 864-point k-mesh for the density and further k-points of its own for the field's response): 58 s on 4 vCPUs (Intel Xeon 6975P-C).", "pydefect, finite-size charge corrections, 37 runs: 1 to 3 s each on 4 vCPUs (AMD EPYC), summing to 70 s.", "Its runs, timed or not, include those on the perfect crystal, and the semilocal search for the defect's structures."]}}